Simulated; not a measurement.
{"formula": "Ag2MnPuO6", "space_group": "P-1", "property": "Bader charges", "method": {"name": "r²SCAN+U (U = 1.7 eV on Mn and 1 eV on Pu), with Bader's analysis of the density", "program": "our DFT code", "known_error": "In our tests on over 100 crystals, our DFT code's and VASP's mean charges of an element differed by 0.01 e in the median, and by about 0.3 e at most, in perchlorates, where our DFT code's match a calculation with all the electrons."}, "notes": ["Sites are numbered by element in the order of the structure's list, and are given only where an element's atoms differ by 0.05 e or more.", "A Bader charge is not an oxidation state: in a salt it's usually smaller, and in an alloy it also counts how the atoms share the space.", "Our own script averages the atoms' charges, and gives any maximum of the density on a bond between two like atoms of a non-metal or metalloid to those atoms.", "The values leave out spin–orbit coupling.", "The remaining notes are on the crystal's structure and ground state.", "In our tests on oxides, the gap in r²SCAN with a U missed measured ones by 0.5 eV on average, and was about as often too wide as too narrow.", "r²SCAN+U can choose the wrong magnetic order, or give one to a crystal that really has none."], "caution": "The crystal's structure or ground state is in some doubt; see the notes after the results.", "values": {"mean_charges_e": {"Ag": 0.76, "Mn": 1.9, "Pu": 2.7, "O": -1.02}, "charges_of_unlike_sites_e": {"O1": -1.05, "O2": -1.04, "O3": -0.97}, "mean_basin_volumes_Å3": {"Ag": 16.5, "Mn": 7.7, "Pu": 13.0, "O": 11.6}}, "structure": {"cell": {"a": 5.46, "b": 5.548, "c": 5.553, "alpha": 60.96, "beta": 89.92, "gamma": 61.33}, "sites": [["Ag", "2i", 0.2404, 0.4984, 0.7569], ["Mn", "1a", 0, 0, 0], ["Pu", "1f", 0.5, 0, 0.5], ["O", "2i", 0.1533, 0.0739, 0.2486], ["O", "2i", 0.2515, 0.0733, 0.7727], ["O", "2i", 0.3437, 0.4664, 0.2649]], "relaxed_in": "r²SCAN+U (U = 1.7 eV on Mn and 1 eV on Pu)", "starting_structure": "a calculated one from the Alexandria database"}, "ground_state": {"method": "r²SCAN+U", "program": "our DFT code", "energy_above_hull_meV_per_atom": 175, "magnetic_order": "ferromagnetic"}, "notes_on_the_results": {"notes": ["The remaining notes are on the crystal's structure and ground state.", "The ground state's moments on plutonium are the spins alone, without the orbital moments that spin–orbit coupling brings. The real moments on plutonium, and their order, may be quite different, or they may vanish."]}, "run_times": {"this_property": ["Our DFT code, r²SCAN+U single point with Bader charges (10 atoms, 392 k-points, spin-polarised): 50 s on 16 vCPUs (AMD EPYC)."]}}